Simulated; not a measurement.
{"formula": "Ca3Pd3Ag", "space_group": "Cmcm", "property": "electric field gradients and quadrupole couplings", "method": {"name": "r²SCAN", "program": "dft", "known_error": "In our tests on 74 crystals, 83 quadrupole couplings of various elements lay typically 10% from the measured ones, and within 25% four times in five, though small ones can be far off."}, "caution": "Some of these results are doubtful; see the notes after them.", "structure": {"cell": {"a": 4.316, "b": 10.376, "c": 14.03}, "sites": [["Ca", "4c", 0, 0.0232, 0.25], ["Ca", "8f", 0, 0.302, 0.1016], ["Pd", "4c", 0, 0.7377, 0.25], ["Pd", "8f", 0, 0.4082, 0.594], ["Ag", "4a", 0, 0, 0]], "relaxed_in": "r²SCAN", "starting_structure": "a calculated one from the Alexandria database"}, "values": {"sites": null}, "ground_state": {"method": "r²SCAN", "program": "dft", "energy_above_hull_meV_per_atom": 17, "magnetic_order": "none"}, "notes_on_the_results": {"notes": ["The gradients are for atoms at rest. Vzz is the tensor's principal value of largest size, in 10²¹ V/m², and η its asymmetry. C_Q is the size of eQVzz/h, for ⁴³Ca, which has spin 7/2 and Q = −40.8 mb (Stone, IAEA, INDC(NDS)-0833, 2021). A site's number counts its element's sites in the structure's order. None is given as a value, since a gradient at Ca didn't settle.", "The gradient at Ca1 didn't settle, since its Vzz of about +0.15 changes by 0.06 on a coarser mesh of k-points.", "At Ca2, Vzz = +2.23 at 54° to its shortest bond (to Pd) and η = 0.70, so ⁴³Ca has C_Q = 2.20 MHz and its highest NQR line at 0.446 MHz.", "Vzz at other sites: Pd1 −9.19, Pd2 +10.4, Ag +11.2.", "At another element's site that isn't called unsure, a coarser mesh of k-points may change the gradient by up to a quarter, or by 0.04 × 10²¹ V/m² where it is small."]}, "run_times": {"this_property": ["r²SCAN single point with electric field gradients, 2 runs (14 atoms): 12 s (288 k-points) and 28 s (648 k-points) on 16 vCPUs (AMD EPYC)."]}}